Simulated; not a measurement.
{"formula": "La4Al3Sn", "space_group": "Pmm2", "property": "relaxed structure and formation energy", "method": {"name": "r²SCAN", "program": "dft", "known_error": "On alloys and other crystals with few anions or none in our tests, it missed measured formation enthalpies by 0.05 eV per atom and volumes by 1.5% on average. Its competing phases and elements may have used any of our builds. Put on one zero, their energies agreed within 0.13 meV per atom in nine of ten, but about one magnetic run in fifty ended in another state."}, "notes": ["A learned potential took the relaxation's first steps, and DFT finished it. No distortion of lower symmetry was looked for, except any that an order of spins or orbitals brings, so the crystal may be unstable against one.", "The values with spin–orbit coupling rest on a further run, with no atom moved and the spins started along c. All the others leave it out.", "The hull is built from a list of measured and predicted phases of these elements, in the same method. Most of those were relaxed by a learned potential and then loosely by DFT, which in a few left the potential's cell as it was.", "The states at the Fermi level are averaged over about 0.1 eV.", "A label such as La1 counts that element's sites, in the structure's order.", "The formation energy is relative to double hcp La, fcc Al and grey Sn.", "Our list of phases has no other structure of this formula, so none was compared.", "r²SCAN puts grey tin, the reference for Sn, about 0.1 eV per atom too far below white tin, the metal (against the real difference in Mehl et al., arXiv:2010.07168). So a metal's formation energy can be about 0.1 eV too high for each Sn atom, as our fit to measured intermetallics also finds, with a wide scatter. That changes its energy above the hull only where elemental Sn is a competing phase.", "r²SCAN can give a metal moments that are too large, or that the real one lacks, and can choose the wrong order."], "values": {"formation_energy_eV_per_atom": -0.563, "energy_above_hull_meV_per_atom": 48, "cohesive_energy_eV_per_atom": 4.28, "band_gap_eV": 0.0, "states_at_fermi_level_per_eV_per_atom": 0.63, "unenhanced_sommerfeld_coefficient_mJ_per_K2_per_mol_of_atoms": 1.48, "density_g_per_cm3": 5.12, "volume_Å3_per_atom": 30.61, "magnetic_order": "antiferromagnetic", "kind_of_order_is_decided_in_this_method": true, "net_moment_μB_per_formula_unit": 0.0, "formation_energy_with_spin_orbit_eV_per_atom": -0.566, "band_gap_with_spin_orbit_eV": 0.0, "states_at_fermi_level_with_spin_orbit_per_eV_per_atom": 0.64, "dimensions_of_bonding": 3, "is_polar": true, "nearest_neighbours_Å": {"Al–Al": 2.68, "Al–Sn": 2.78, "La–Al": 3.33, "La–Sn": 3.33}, "neighbours": {"La1": "4 Sn at 3.33 Å, 3 Al (1 at 3.44 and 2 at 3.50 Å) and 6 La (2 at 4.07 and 4 at 4.13 Å)", "La2": "7 Al (4 at 3.33, 2 at 3.38 and 1 at 3.40 Å) and 6 La (2 at 3.95 and 4 at 4.11 Å)", "La3": "5 Al (4 at 3.33 and 1 at 3.43 Å), 2 Sn at 3.48 Å and 6 La (2 at 4.07 and 4 at 4.11 Å)", "La4": "6 Al (4 at 3.33 and 2 at 3.37 Å), 1 Sn at 3.45 Å and 6 La (2 at 3.95 and 4 at 4.13 Å)", "Al1 and Al3": "2 Al at 2.68 Å (109° apart) and 7 La at 3.33 to 3.44 Å", "Al2": "2 Sn at 2.78 Å (104° apart) and 7 La (4 at 3.33, 1 at 3.40 and 2 at 3.50 Å)", "Sn": "2 Al at 2.78 Å (104° apart) and 7 La (4 at 3.33, 1 at 3.45 and 2 at 3.48 Å)"}, "lowest_mixture_of_other_formulas": [{"formula": "LaAl", "space_group": "Cmcm", "share_of_atoms": 0.583, "formation_energy_eV_per_atom": -0.466, "structure_is_from": "the Materials Project"}, {"formula": "La4Sn3", "space_group": "I-43d", "share_of_atoms": 0.292, "formation_energy_eV_per_atom": -0.931, "structure_is_by_analogy": true}, {"formula": "LaAl2", "space_group": "Fd-3m", "share_of_atoms": 0.125, "formation_energy_eV_per_atom": -0.541, "structure_is_from": "the Materials Project"}], "energy_above_that_mixture_meV_per_atom": 48}, "structure": {"cell": {"a": 4.378, "b": 4.719, "c": 11.853}, "sites": [["La", "1a", 0, 0, 0], ["La", "1b", 0, 0.5, 0.4948], ["La", "1c", 0.5, 0, 0.7109], ["La", "1d", 0.5, 0.5, 0.2177], ["Al", "1a", 0, 0, 0.2901], ["Al", "1b", 0, 0.5, 0.7821], ["Al", "1c", 0.5, 0, 0.4212], ["Sn", "1d", 0.5, 0.5, 0.9264]], "relaxed_in": "r²SCAN", "before_relaxation": {"source": "a guess, made by putting other elements into a known structure and scaling its cell", "space_group": "Pmm2", "cell": {"a": 4.328, "b": 4.666, "c": 11.739}, "sites": [["La", "1a", 0, 0, 0], ["La", "1b", 0, 0.5, 0.4913], ["La", "1c", 0.5, 0, 0.7072], ["La", "1d", 0.5, 0.5, 0.2224], ["Al", "1a", 0, 0, 0.2864], ["Al", "1b", 0, 0.5, 0.773], ["Al", "1c", 0.5, 0, 0.4232], ["Sn", "1d", 0.5, 0.5, 0.9263]]}}, "run_times": {"relaxation_and_ground_state": ["The learned potential PET-MAD, first guess at the structure, which DFT may not use (8 atoms): 15 s on 4 vCPUs (AMD EPYC).", "r²SCAN single point, 4 runs (8 atoms): from 14 s (128 k-points, light settings) to 55 s (224 k-points, spin-polarised, light settings) on 4 vCPUs (AMD EPYC), summing to 2.6 min.", "r²SCAN single point, 11 runs (spin-polarised): from 16 s (16 atoms, 64 k-points, light settings) to 62 s (32 atoms, 56 k-points, light settings) on 16 vCPUs (AMD EPYC), summing to 6.0 min.", "r²SCAN relaxation, 2 runs (spin-polarised): 52 s (16 atoms, 84 k-points, 4 steps) and 55 s (8 atoms, 168 k-points, 6 steps) on 16 vCPUs (AMD EPYC).", "r²SCAN single point with band energies (16 atoms, 216 k-points, bands at 97 k-points, spin-polarised): 2.5 min on 16 vCPUs (AMD EPYC).", "r²SCAN single point with density of states (16 atoms, 50 k-points, 400-point k-mesh for the density of states, spin-polarised): 72 s on 16 vCPUs (AMD EPYC).", "r²SCAN+SOC single point with density of states (16 atoms, 50 k-points, 400-point k-mesh for the density of states): 3.0 min on 16 vCPUs (AMD EPYC).", "Together these used 4.1 vCPU-hours."]}}